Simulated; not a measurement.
{"formula": "Cd(CH4N2S)2(SCN)2·2H2O", "space_group": "P-1", "property": "point defect", "of": {"defect": "N on S's site", "site_is_one_of": [["S", "2i", 0.2424, 0.6621, 0.0414], ["S", "2i", 0.2591, 0.1133, 0.6981]]}, "method": {"name": "r²SCAN+rVV10 supercell at one k-point, searched from several starting structures in PBEsol, corrected for its size, and set against HSE06's band edges", "program": "VASP 6.6.1, with our DFT code for the band edges and the permittivity, and pydefect 0.10.1 for the correction"}, "notes": ["Charges from +1 to −1 were calculated, in a supercell of 116 atoms whose images lie 10.3 Å apart. There, at one mean-value k-point, away from Γ, VASP relaxed eleven defect structures with PBEsol, and then, with r²SCAN+rVV10, the best at each charge that the defect held. A relaxation stops, often at its first step in the second functional, once it is predicted to gain under 4 meV more in the first or 8 meV in the second, and that gain is counted. One that runs out of steps may have up to 50 meV left. The size correction (after Kumagai and Oba) uses a static permittivity of 4.7 to 6.5 by axis.", "Only the nearest neighbours are listed, so longer bonds may be left out.", "The remaining notes are on the crystal's structure and ground state.", "The gap in r²SCAN+rVV10 is typically 20 to 30% too narrow, by our tests."], "caution": "Some of these results are doubtful; see the notes after them.", "structure": {"cell": {"a": 5.76, "b": 7.15, "c": 8.66, "alpha": 75.14, "beta": 77.95, "gamma": 89.74}, "sites": [["Cd", "1a", 0, 0, 0], ["C", "2i", 0.0767, 0.2039, 0.5646], ["C", "2i", 0.4949, 0.2272, 0.0258], ["O", "2i", 0.3088, 0.5721, 0.6831], ["N", "2i", 0.1527, 0.8458, 0.4002], ["N", "2i", 0.1701, 0.3281, 0.4224], ["N", "2i", 0.3062, 0.1471, 0.0765], ["H", "2i", 0.0651, 0.3797, 0.3423], ["H", "2i", 0.2255, 0.9452, 0.2947], ["H", "2i", 0.2567, 0.7861, 0.4793], ["H", "2i", 0.2858, 0.593, 0.7922], ["H", "2i", 0.3061, 0.4312, 0.6999], ["H", "2i", 0.3475, 0.3639, 0.39], ["S", "2i", 0.2424, 0.6621, 0.0414], ["S", "2i", 0.2591, 0.1133, 0.6981]], "relaxed_in": "r²SCAN+rVV10", "starting_structure": "a measured one from the Crystallography Open Database"}, "values": {"stable_charges": null, "transition_levels": null, "formation_energy_with_fermi_level_at_valence_band_top_eV": null, "formation_energy_with_fermi_level_in_mid_gap_eV": null}, "ground_state": {"method": "r²SCAN+rVV10", "program": "our DFT code", "energy_above_hull_meV_per_atom": 88, "magnetic_order": "none"}, "notes_on_the_results": {"notes": ["The band edges are HSE06's, by our DFT code, 4.7 eV apart. Aligned by the mean electrostatic potential, HSE06's valence-band top lies 0.42 eV below r²SCAN+rVV10's, and its conduction-band bottom 0.37 eV above r²SCAN+rVV10's, whose gap is 3.94 eV with the supercell's settings. Unless it is said below, a deep level stays put while those edges move, so its depth changes by that edge's shift.", "The defect's levels aren't settled, since at a charge of 0 a run didn't finish or didn't settle.", "The study goes on without counting those runs of the defect, so none of the numbers below is settled. As the Fermi level rises through the gap, the defect's charge goes from 0 to −1. (0/−1) lies 1.55 eV above the valence-band top and 3.18 eV below the conduction-band bottom. A missing state could only deepen the acceptor level.", "At a charge of −1, it has 1 C at 1.24 Å, where S had 1 C at 1.63 Å, and lies 0.6 Å off the site. At a charge of 0, with one unpaired electron and 78% of the atoms' spin on two N, it has 1 C at 1.24 Å, where S had 1 C at 1.63 Å, and lies 0.6 Å off the site.", "Formation energy, not settled: 1.11 eV with the Fermi level in mid-gap (1.92 eV at the valence-band top and −1.26 eV at the conduction-band bottom), with chemical potentials, counted from the elements at 0 K, of −0.02 eV for N and 0.00 eV for S, in equilibrium with elemental C, elemental S, solid C₃H₆N₆ and solid (NH₄)₂S₅ from the Materials Project. By these energies the crystal can't form from H₂, N₂ and O₂ at 1000 K and 1 bar (−0.71 eV for H, −1.03 eV for N and −1.10 eV for O), so, of the growths that its competing phases allow, the one that needs the least of those gases is taken, whether or not it is the best. Where the energy is below zero, the defect would form until it had moved the Fermi level. These energies put the crystal 86 meV per atom above its competing phases of other formulas, so it is taken as level with them, which narrows the chemical potentials' range or fixes them.", "At a charge of 0 the defect can capture an electron from the conduction-band bottom, which frees 3.18 eV. Its luminescence isn't settled, since its levels aren't, so these numbers are only for information. The atoms then move, by 5.0 amu^½ Å in mass-weighted distance, and give 0.78 eV to phonons, so the emission peaks at 2.40 eV. Of that relaxation, 0.25 eV is the correction for the cell's size, mostly for the ions' polarisation beyond it. The motion and its forces are only those within the cell. By the forces that set off that motion, the phonons' mean energy is 94 meV, and so the Huang–Rhys factor is 8.4. That makes the band 0.64 eV wide at half its height in the cold, and 0.66 eV at 300 K. The two states' parabolas cross 1.8 eV up, which is the classical barrier to capture without light. Any error in HSE06's gap passes into these energies.", "At a charge of +1 and 0 at least one starting structure didn't settle, or rearranged the whole cell, and is left out. It didn't settle on every site, so a lower one may have been missed.", "The remaining notes are on the crystal's structure and ground state.", "Its volume ends 5% smaller than in the measured structure from which it began. The calculation leaves out thermal and zero-point expansion."], "on_the_method": {"known_error": "This sort of defect wasn't checked systematically, but donors' levels deeper than 0.1 eV were 0.4 eV from measured ones on average, and anion vacancies' 0.6 eV; formation energies were 0.5 eV off for Schottky and Frenkel pairs, nearly all in halides, and a like calculation of neutral oxygen vacancies was 0.8 eV off."}}, "run_times": {"this_property": ["Our DFT code, r²SCAN single point, 2 runs (29 atoms): 7 s (36 k-points) and 13 s (128 k-points) on 16 vCPUs (AMD EPYC).", "Our DFT code, r²SCAN single point with band energies, 4 runs (29 atoms, 36 k-points): from 8 s (bands at 45 k-points) to 11 s (bands at 71 k-points) on 16 vCPUs (AMD EPYC), summing to 38 s.", "Our DFT code, HSE06 single point with band energies (29 atoms, 18 k-points, bands at 5 k-points): 1.9 min on 16 vCPUs (AMD EPYC).", "Our DFT code, r²SCAN single point with band energies (29 atoms, 60 k-points, bands at 4 k-points): 8 s on 16 vCPUs (AMD EPYC).", "Our DFT code, r²SCAN DFPT Γ-point phonons, permittivity and Born charges with their ground state (29 atoms, 36 k-points, further k-points of its own for the field's response): 68 s on 16 vCPUs (AMD EPYC).", "pydefect, finite-size charge corrections, 12 runs: 1 to 3 s each on 4 vCPUs, summing to 26 s.", "Its runs, timed or not, include those on the perfect crystal, and any on an element, but not those behind its hull of competing phases."]}}